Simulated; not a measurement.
{"formula": "InTe", "space_group": "R3m", "property": "point defect", "of": {"defect": "F on Te's site", "site": ["Te", "3a", 0, 0, 0.4894]}, "method": {"name": "DD-RSH-CAM supercell at one k-point, with the atoms held where r²SCAN+rVV10 left them after a search in PBEsol, and corrected for its size", "program": "VASP 6.6.1, with our DFT code for the band gap and the permittivities, and pydefect 0.10.1 for the correction", "known_error": "Seventeen donors' levels were 0.19 eV from measured ones on average, but the six deeper than 0.1 eV were 0.4 off and the worst 1.7."}, "notes": ["Charges from +1 to −3 were calculated, in a supercell of 48 atoms whose images lie 12.6 Å apart. There, at one mean-value k-point, away from Γ, VASP relaxed 21 defect structures with PBEsol, and then, with r²SCAN+rVV10, the best at each charge that the defect held. A relaxation stops, often at its first step in the second functional, once it is predicted to gain under 4 meV more in the first or 8 meV in the second, and that gain is counted. One that runs out of steps may have up to 50 meV left. The size correction (after Kumagai and Oba) uses a static permittivity of 8.7 to 11.7 by axis. Of two sites it is on the one that is lowest at a charge of +1, by 0.01 eV in PBEsol. Its other charges were started only there, and on another site its levels may differ.", "Only the nearest neighbours are listed, so longer bonds may be left out.", "The remaining notes are on the crystal's structure and ground state.", "Without spin–orbit coupling, a narrow gap in r²SCAN+rVV10 of a compound of Sb, Te, Hg or Tl can be too wide as well as too narrow."], "structure": {"cell": {"a": 4.312, "c": 26.659}, "sites": [["In", "3a", 0, 0, 0], ["In", "3a", 0, 0, 0.1042], ["Te", "3a", 0, 0, 0.2816], ["Te", "3a", 0, 0, 0.4894]], "relaxed_in": "r²SCAN+rVV10", "starting_structure": "a calculated one from the Open Quantum Materials Database"}, "values": {"host_band_gap_eV": 1.25, "stable_charges": [1, -1], "transition_levels": [{"charges": "+1/-1", "above_valence_band_eV": 0.48, "below_conduction_band_eV": 0.77}]}, "ground_state": {"method": "r²SCAN+rVV10", "program": "our DFT code", "energy_above_hull_meV_per_atom": 0, "magnetic_order": "none"}, "notes_on_the_results": {"notes": ["VASP then ran DD-RSH-CAM on five of the defect's structures and on the perfect cell, with the atoms held. Those are the states that were stable in r²SCAN or might become so, and the hybrid hasn't tested any other charge. The valence-band top is the perfect cell's highest level, moved by r²SCAN's step from its k-point to the true top, and the gap of 1.2 eV is DD-RSH-CAM's by our DFT code. These values leave out spin–orbit coupling, which narrows the ground state's gap by 0.10 eV. DD-RSH-CAM's share of exact exchange falls from 100% at short range to 12% at long range, which is the inverse of the crystal's electronic permittivity, and is half way between at 0.4 Å.", "As the Fermi level rises through the gap, the defect's charge goes from +1 to −1. (+1/−1) lies 0.48 eV above the valence-band top and 0.77 eV below the conduction-band bottom. It takes more than one electron at once (negative U), and there the charge 0 lies 0.22 eV higher.", "Counting from the valence-band top, the study from r²SCAN+rVV10's energies, in HSE06's gap of 1.0 eV, has (+1/−1) at 0.26 eV. That puts (+1/−1) 0.75 eV below HSE06's conduction-band bottom.", "At a charge of +1, it has 2 In at 2.25 Å, where Te had 3 In at 2.85 Å (of which 1 In is now 3.19 Å away), and lies 1.2 Å off the site. At a charge of −1, it has 2 In at 2.15 to 2.25 Å, where Te had 3 In at 2.85 Å (of which 1 In is now 3.30 Å away), and lies 1.3 Å off the site, and 2 In atoms have moved 0.6 to 0.7 Å towards the defect's site."]}, "run_times": {"this_property": ["Our DFT code, r²SCAN DFPT permittivity and Born charges with their ground state (4 atoms, 338 k-points, further k-points of its own for the field's response): 33 s on 16 vCPUs (AMD EPYC).", "Our DFT code, RPA@r²SCAN dielectric matrix at one q-point with its ground state (4 atoms, 4 k-points, 1,284 empty bands, 150 eV screening cutoff): 16 s on 16 vCPUs (Intel Xeon).", "Our DFT code, DD-RSH-CAM single point (4 atoms, 100 k-points): 38 s on 16 vCPUs (Intel Xeon).", "Our DFT code, DD-RSH-CAM's screened stand-in single point with band energies (4 atoms, 100 k-points, bands at 2 k-points): 52 s on 16 vCPUs (Intel Xeon).", "Our DFT code, r²SCAN single point, 2 runs (4 atoms): 6 s (81 k-points) and 9 s (338 k-points) on 4 vCPUs (AMD EPYC).", "Our DFT code, r²SCAN single point with band energies, 2 runs (4 atoms, 196 k-points): 8 s (bands at 9 k-points) and 13 s (bands at 88 k-points) on 4 vCPUs (AMD EPYC).", "Our DFT code, HSE06 single point with band energies (4 atoms, 100 k-points, bands at 2 k-points): 32 s on 16 vCPUs (AMD EPYC).", "Our DFT code, r²SCAN single point with band energies (4 atoms, 196 k-points, bands at 4 k-points): 9 s on 4 vCPUs (Intel Xeon).", "Our DFT code, r²SCAN DFPT Γ-point phonons, permittivity and Born charges with their ground state (4 atoms, 338 k-points, further k-points of its own for the field's response): 52 s on 16 vCPUs (AMD EPYC).", "pydefect, finite-size charge corrections, 25 runs: 2 to 4 s each on 4 vCPUs, summing to 65 s.", "Its runs, timed or not, include those on the perfect crystal, and the semilocal search for the defect's structures."]}}